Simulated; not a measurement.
{"formula": "CaCoTeO5", "space_group": "C2/c", "property": "relaxed structure and formation energy", "method": {"name": "r²SCAN+U (U = 2.3 eV on Co)", "program": "dft", "known_error": "On oxides and halides with a U in our tests, it missed measured formation enthalpies by 0.03 eV per atom and volumes by 1% on average. Its competing phases and elements may have used one too. Put on one zero, their energies agreed within 0.13 meV per atom in nine of ten, but about one magnetic run in fifty ended in another state."}, "notes": ["A learned potential took the relaxation's first steps, and DFT finished it. No distortion of lower symmetry was looked for, except any that an order of spins or orbitals brings, so the crystal may be unstable against one.", "The values with spin–orbit coupling rest on a further run, with no atom moved and the spins started along c. All the others leave it out.", "The hull is built from a list of measured and predicted phases of these elements, in the same method. Most of those were relaxed by a learned potential and then loosely by DFT, which in a few left the potential's cell as it was.", "The energies of the metals with a U, and of O₂, F₂ and Cl₂, each have a shift that is fitted to measured formation enthalpies.", "A label such as O1 counts that element's sites, in the structure's order.", "The formation energy is relative to fcc Ca, Co's fitted energy, trigonal Te and O₂'s fitted energy.", "Our list of phases has no other structure of this formula, so none was compared.", "Its gap is called direct or indirect in the zone of the magnetic cell, which is twice as large as the crystal's primitive cell and folds its bands.", "In our tests on oxides, the gap in r²SCAN with a U missed measured ones by 0.5 eV on average, and was about as often too wide as too narrow.", "r²SCAN+U can choose the wrong magnetic order, or give one to a crystal that really has none."], "caution": "Some of these results are doubtful; see the notes after them.", "values": {"formation_energy_eV_per_atom": -1.868, "energy_above_hull_meV_per_atom": 16, "band_gap_eV": 1.9, "gap_is_direct": false, "least_direct_gap_eV": 1.94, "density_g_per_cm3": 4.87, "volume_Å3_per_atom": 13.06, "magnetic_order": "antiferromagnetic", "kind_of_order_is_decided_in_this_method": true, "net_moment_μB_per_formula_unit": 0.0, "formation_energy_with_spin_orbit_eV_per_atom": -1.859, "band_gap_with_spin_orbit_eV": 1.91, "dimensions_of_bonding": 3, "is_polar": false, "nearest_neighbours_Å": {"Te–O": 1.89, "Co–O": 1.93, "Ca–O": 2.41}, "neighbours": {"Ca": "7 O at 2.41 to 2.63 Å", "Co": "4 O (2 at 1.93 and 2 at 1.94 Å) [CoO₄ tetrahedron, angles 92 to 119°]", "Te": "6 O (2 at 1.89, 2 at 1.92 and 2 at 1.97 Å) [TeO₆ octahedron, angles 83 to 97°]", "O1": "2 Te at 1.97 Å (141° apart) and 1 Ca at 2.41 Å", "O2": "1 Te at 1.92 Å, 1 Co at 1.93 Å (Te–O–Co 126°) and 2 Ca at 2.46 and 2.63 Å", "O3": "1 Te at 1.89 Å, 1 Co at 1.94 Å (Te–O–Co 135°) and 1 Ca at 2.43 Å"}, "shortest_distances_of_other_pairs_Å": {"Ca–Co": 3.33, "Co–Co": 3.99}, "lowest_mixture_of_other_formulas": [{"formula": "CaTeO4", "space_group": "Pbcn", "share_of_atoms": 0.375, "formation_energy_eV_per_atom": -2.062, "structure_is_from": "the Materials Project"}, {"formula": "Co3TeO6", "space_group": "C2/c", "share_of_atoms": 0.312, "formation_energy_eV_per_atom": -1.3, "structure_is_from": "the Materials Project"}, {"formula": "Ca2CoTeO6", "space_group": "P2_1/c", "share_of_atoms": 0.312, "formation_energy_eV_per_atom": -2.254, "structure_is_from": "the Materials Project"}], "energy_above_that_mixture_meV_per_atom": 16}, "structure": {"cell": {"a": 6.667, "b": 9.292, "c": 7.41, "beta": 114.43}, "sites": [["Ca", "4e", 0, 0.33, 0.25], ["Co", "4e", 0, 0.6884, 0.25], ["Te", "4a", 0, 0, 0], ["O", "4e", 0, 0.0708, 0.25], ["O", "8f", 0.097, 0.193, 0.5868], ["O", "8f", 0.198, 0.4559, 0.9195]], "relaxed_in": "r²SCAN+U (U = 2.3 eV on Co)", "before_relaxation": {"source": "a calculated one from the Alexandria database", "space_group": "C2/c", "cell": {"a": 6.911, "b": 9.354, "c": 7.556, "beta": 116.33}, "sites": [["Ca", "4e", 0, 0.3268, 0.25], ["Co", "4e", 0, 0.69, 0.25], ["Te", "4a", 0, 0, 0], ["O", "4e", 0, 0.0695, 0.25], ["O", "8f", 0.0921, 0.1968, 0.5847], ["O", "8f", 0.1986, 0.4592, 0.9056]]}}, "notes_on_the_results": {"notes": ["Through its 7 O, Ca shares edges with 2 Ca, 1 Co and 4 Te, and corners with 4 Co. Through its 4 O, Co shares an edge with 1 Ca, and corners with 4 Ca and 4 Te. Through its 6 O, Te shares edges with 4 Ca, and corners with 4 Co and 2 Te (Te–O–Te 141°).", "Occupations of the d shells' natural orbitals, out of 1 for each spin, with U = 2.3 eV on Co: Co, majority 1.00, 0.99 × 4 and minority 1.00, 0.98, 0.11 × 2, 0.09.", "The electrons with a U may settle in several states, and this is the lowest that a search found in this cell."]}, "run_times": {"relaxation_and_ground_state": ["The learned potential PET-OMat, first guess at the structure, which DFT may not use (16 atoms): 17 s on 4 vCPUs (AMD EPYC).", "r²SCAN+U single point, 10 runs (spin-polarised): from 17 s (16 atoms, 48 k-points, light settings) to 25 s (16 atoms, 45 k-points, light settings) on 4 vCPUs (AMD EPYC), summing to 3.5 min.", "r²SCAN+U single point, 10 runs (spin-polarised): from 11 s (32 atoms, 24 k-points, light settings) to 25 s (32 atoms, 96 k-points) on 16 vCPUs (AMD EPYC), summing to 2.4 min.", "r²SCAN+U search for the lowest filling of the orbitals, 2 runs (spin-polarised, light settings): 40 s (16 atoms, 18 k-points) and 45 s (32 atoms, 8 k-points) on 4 vCPUs (AMD EPYC).", "r²SCAN+U relaxation (16 atoms, 45 k-points, spin-polarised, 7 steps): 18 s on 16 vCPUs (AMD EPYC).", "r²SCAN+U single point (16 atoms, 45 k-points, light settings): 12 s on 4 vCPUs (AMD EPYC).", "r²SCAN+U single point with band energies, 3 runs (32 atoms, spin-polarised): from 17 s (20 k-points, bands at 14 k-points) to 1.9 min (96 k-points, bands at 71 k-points) on 16 vCPUs (AMD EPYC), summing to 2.7 min.", "r²SCAN+U+SOC single point with band energies (32 atoms, 20 k-points, bands at 14 k-points): 4.3 min on 16 vCPUs (AMD EPYC).", "Together these used 2.9 vCPU-hours."]}}